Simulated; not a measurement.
{"formula": "MgTiN2", "space_group": "Pnma", "property": "effective masses", "method": {"name": "r²SCAN without spin–orbit coupling or phonons, as the bare bands' conductivity masses, averaged over each edge's carriers at 300 K", "program": "The DFT code and BoltzTraP2 26.3.1"}, "notes": ["A carrier's mass is the harmonic mean over directions.", "The distance to the next band is the least at one k-point, among the states within 0.1 eV of the edge."], "caution": "Some of these results are doubtful; see the notes after them.", "values": {"electron_mass_mₑ": 0.73, "electron_masses_by_direction_mₑ": {"along b": 0.32, "along a": 1.3, "along c": 3.5}, "electron_density_of_states_mass_mₑ": 1.2, "effective_density_of_conduction_states_at_300_K_per_cm3": 3.2e+19, "conduction_bottom_at": "Γ", "distance_to_the_next_conduction_band_eV": 0.27, "hole_mass_mₑ": 0.41, "hole_masses_by_direction_mₑ": {"along b": 0.22, "along c": 0.68, "along a": 0.84}, "hole_density_of_states_mass_mₑ": 0.48, "effective_density_of_valence_states_at_300_K_per_cm3": 8.5e+18, "valence_top_at": "Γ", "distance_to_the_next_valence_band_eV": 0.89}, "structure": {"cell": {"a": 6.073, "b": 4.258, "c": 7.077}, "sites": [["Mg", "4c", 0.0839, 0.25, 0.1198], ["Ti", "4c", 0.0772, 0.25, 0.6282], ["N", "4c", 0.4031, 0.25, 0.64], ["N", "4c", 0.4294, 0.25, 0.1117]], "relaxed_in": "r²SCAN", "starting_structure": "a calculated one from the Materials Project"}, "ground_state": {"method": "r²SCAN", "program": "dft", "energy_above_hull_meV_per_atom": 36, "magnetic_order": "none"}, "notes_on_the_results": {"notes": ["The gap of these bands, 0.93 eV, is well under HSE06's with spin–orbit coupling, 1.65, so a light band's mass is probably too light.", "The remaining notes are on the crystal's structure and ground state.", "The crystal lies 36 meV per atom above another structure of this formula, one from the Materials Project in space group R-3m.", "At its size, the gap in r²SCAN is typically 20 to 40% too narrow, by our tests, and can be under half the real one."], "on_the_method": {"known_error": "These bands' gap is far from HSE06's, which our tests don't cover, and a light band's mass can then be off by a factor of two or more."}}, "run_times": {"this_property": ["r²SCAN single point with band energies, 6 runs (16 atoms, 120 k-points): from 4 s (bands at 60 k-points) to 11 s (bands at 320 k-points) on 16 vCPUs (AMD EPYC), summing to 49 s.", "BoltzTraP2, band interpolation and Boltzmann transport (16 atoms, 3 bands, 649 irreducible k-points): 28 s on 4 vCPUs (AMD EPYC).", "Together these used 15 vCPU-minutes."]}}